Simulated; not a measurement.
{"series": "Ni adatoms on Cu(111), with a pseudomorphic cap beneath them", "what_changes": "the cap", "about": "These values are gathered from the members' own records, and the series may have further members that aren't given here. A pair of members is compared in the methods that have both. The methods disagree on it if two put it in opposite orders, each by more than any stated margin, and it's otherwise too close to tell if one is within that margin. Signs are counted likewise. A percentage is null where the mean size is within the margin. Agreement between methods doesn't show that they're right.", "quantities": [{"quantity": "barrier for hopping, in the easiest direction, in eV", "methods_and_checks": [{"for": ["none"], "about": "Plane-wave PAW in the DFT code. Sites and paths were searched on a learned potential that was corrected to each member's first method, and were converged in every semilocal one, while any hybrid's values are single points. A barrier for hopping is the highest saddle on the lowest route that was found from the adatom's lowest site to a copy of it, less that site's energy. On flat faces, mostly of metals, r²SCAN+rVV10's barriers have a median error of 26% against 87 measurements, which misses our mark of 20%."}, {"for": ["1 Ni layer", "2 Ni layers"], "about": "Plane-wave PAW in the DFT code. Sites and paths were searched on a learned potential that was corrected to each member's first method, and were converged in every semilocal one, while any hybrid's values are single points. A barrier for hopping is the highest saddle on the lowest route that was found from the adatom's lowest site to a copy of it, less that site's energy. On flat faces, mostly of metals, r²SCAN+rVV10's barriers have a median error of 26% against 87 measurements, which misses our mark of 20%. No strained, capped, alloyed or partly covered metal was among them."}], "members": [{"member": "none", "r²SCAN+rVV10": 0.054, "PBEsol": 0.05, "RPBE": 0.042}, {"member": "1 Ni layer", "PBEsol": 0.093, "r²SCAN+rVV10": 0.135, "RPBE": 0.097}, {"member": "2 Ni layers", "PBEsol": 0.081, "r²SCAN+rVV10": 0.087, "RPBE": 0.086}], "agreement": {"margin": 0.02, "all methods": {"on_each_member's_sign": {"agree": 3, "disagree": 0}, "on_each_pair's_order": {"agree": 2, "disagree": 0, "too_close_to_tell": 1}}, "PBEsol against r²SCAN+rVV10": {"on_each_member's_sign": {"agree": 3, "disagree": 0}, "on_each_pair's_order": {"agree": 2, "disagree": 0, "too_close_to_tell": 1}, "mean_difference": -0.0173, "mean_absolute_difference_as_percent_of_the_mean_size": 18.8, "mean_absolute_difference_in_changes_between_members_as_percent_of_their_mean_size": 46.9}, "RPBE against r²SCAN+rVV10": {"on_each_member's_sign": {"agree": 3, "disagree": 0}, "on_each_pair's_order": {"agree": 2, "disagree": 0, "too_close_to_tell": 1}, "mean_difference": -0.017, "mean_absolute_difference_as_percent_of_the_mean_size": 18.5, "mean_absolute_difference_in_changes_between_members_as_percent_of_their_mean_size": 45.7}}}, {"quantity": "adsorption energy, in eV", "methods_and_checks": ["Plane-wave PAW in the DFT code. Sites and paths were searched on a learned potential that was corrected to each member's first method, and were converged in every semilocal one, while any hybrid's values are single points. An adsorption energy is from the clean slab and the free atom, and is negative where the atom binds. Against 26 measured adsorption energies of metal atoms, nearly all on metals, r²SCAN+rVV10's median error is 26% (0.53 eV; always guessing the measured median gives 15%), and it binds too strongly in 21. That misses our mark of 10%."], "members": [{"member": "none", "r²SCAN+rVV10": -3.138, "PBEsol": -3.609, "RPBE": -2.583}, {"member": "1 Ni layer", "PBEsol": -4.287, "r²SCAN+rVV10": -3.703, "RPBE": -3.225}, {"member": "2 Ni layers", "PBEsol": -4.27, "r²SCAN+rVV10": -3.552, "RPBE": -3.177}], "agreement": {"margin": 0.02, "all methods": {"on_each_member's_sign": {"agree": 3, "disagree": 0}, "on_each_pair's_order": {"agree": 2, "disagree": 0, "too_close_to_tell": 1}}, "PBEsol against r²SCAN+rVV10": {"on_each_member's_sign": {"agree": 3, "disagree": 0}, "on_each_pair's_order": {"agree": 2, "disagree": 0, "too_close_to_tell": 1}, "mean_difference": -0.591, "mean_absolute_difference_as_percent_of_the_mean_size": 17.1, "mean_absolute_difference_in_changes_between_members_as_percent_of_their_mean_size": 43.7}, "RPBE against r²SCAN+rVV10": {"on_each_member's_sign": {"agree": 3, "disagree": 0}, "on_each_pair's_order": {"agree": 3, "disagree": 0}, "mean_difference": 0.469, "mean_absolute_difference_as_percent_of_the_mean_size": 13.5, "mean_absolute_difference_in_changes_between_members_as_percent_of_their_mean_size": 31.9}}}]}